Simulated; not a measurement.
{"formula": "NaNiUS4", "space_group": "P2_1/m", "property": "electric field gradients and quadrupole couplings", "method": {"name": "r²SCAN", "program": "our DFT code", "known_error": "These runs use our DFT code's usual PAW data, as the ground state did."}, "notes": ["The gradients are for atoms at rest. Vzz is the tensor's principal value of largest size. A coupling is the size of eQVzz/h, for the isotope's tabulated quadrupole moment Q (Stone, IAEA, INDC(NDS)-0833, 2021). A site's number counts its element's sites in the structure's order.", "Spin–orbit coupling is left out, which can move the gradients at and beside U. In our tests it moved some heavy elements' by next to nothing, and Bi's in Bi₂Se₃ by over half.", "The gradients are those of the magnetic state, whose order, uneven filling of the orbitals or slight distortion can give a site a gradient or an asymmetry that the structure's symmetry forbids. Where it makes a site's atoms differ, the largest is given. An NQR line leaves out the hyperfine field of that order, which would split it.", "The remaining notes are on the crystal's structure and ground state.", "A partly filled 5f shell has several states in r²SCAN, and a calculation can end in one that is up to 0.1 eV per atom above the lowest, with another gap and another ranking of the magnetic orders.", "The ground state's moments on uranium are the spins alone, without the orbital moments that spin–orbit coupling brings. The real moments on uranium, and their order, may be quite different, or they may vanish.", "r²SCAN puts the filled 5f levels of uranium too high and the empty ones too low, which can close a gap.", "Without a U, r²SCAN can turn an insulating sulfide or selenide with moments into a metal, as r²SCAN did GaV₄S₈ in our tests, though most such metals had no gap in HSE06 either.", "r²SCAN can give a metal moments that are too large, or that the real one lacks, and can choose the wrong order."], "caution": "Some of these results are doubtful; see the notes after them.", "values": {"sites": {"Na": {"Vzz_1e21_V_per_m2": 0.32, "asymmetry": 0.87, "Vzz_axis": "at 55° to its shortest bond (to S)", "isotope": "23Na", "quadrupole_coupling_size_MHz": 0.814, "highest_NQR_line_MHz": 0.456}, "Ni": {"Vzz_1e21_V_per_m2": 6.23, "asymmetry": 0.55, "isotope": "61Ni", "quadrupole_coupling_size_MHz": 24.4, "highest_NQR_line_MHz": 12.8}, "U": {"Vzz_1e21_V_per_m2": null}, "S1": {"Vzz_1e21_V_per_m2": -4.67, "asymmetry": 0.71, "isotope": "33S", "quadrupole_coupling_size_MHz": 7.84, "highest_NQR_line_MHz": 4.23}, "S2": {"Vzz_1e21_V_per_m2": 4.89, "asymmetry": 0.73, "isotope": "33S", "quadrupole_coupling_size_MHz": 8.2, "highest_NQR_line_MHz": 4.45}, "S3": {"Vzz_1e21_V_per_m2": 12.6, "asymmetry": 0.18, "isotope": "33S", "quadrupole_coupling_size_MHz": 21.2, "highest_NQR_line_MHz": 10.6}}}, "structure": {"cell": {"a": 6.645, "b": 5.661, "c": 8.125, "beta": 107.93}, "sites": [["Na", "2e", 0.2151, 0.25, 0.4391], ["Ni", "2e", 0.7259, 0.25, 0.8047], ["U", "2e", 0.2375, 0.25, 0.9391], ["S", "2e", 0.9169, 0.25, 0.0802], ["S", "2e", 0.938, 0.25, 0.6442], ["S", "4f", 0.4789, 0.5116, 0.7736]], "relaxed_in": "r²SCAN", "starting_structure": "a calculated one from the Alexandria database"}, "ground_state": {"method": "r²SCAN", "program": "our DFT code", "energy_above_hull_meV_per_atom": 132, "magnetic_order": "antiferromagnetic", "kind_of_order_is_decided_in_this_method": false}, "notes_on_the_results": {"notes": ["In 10²¹ V/m², Vzz comes out as −19.1 (asymmetry 0.65) at U. That isn't given as a value, since the f shell may be partly filled, and this calculation can't be relied on for which of its orbitals are filled.", "The gradient at Ni is less sure than the known error says. In our repeats of gradients over 0.3 × 10²¹ V/m² that passed our other checks, our DFT code's and VASP's sizes differed by over a quarter at 17 of 48 sites of Ni, against 4% of the sites of most other elements.", "At Ni, S1, S2 and S3, a coarser mesh of k-points may change the gradient by up to a quarter, or by 0.04 × 10²¹ V/m² where it is small.", "Where the asymmetry is near 1, Vzz's sign and axis say little.", "The remaining notes are on the crystal's structure and ground state.", "Spin–orbit coupling takes the ground state's density of states at the Fermi level from 0.40 to 0.48 per eV per atom."]}, "run_times": {"this_property": ["Our DFT code, r²SCAN single point with electric field gradients (28 atoms, 192 k-points, spin-polarised): 83 s on 16 vCPUs (Intel Xeon).", "Our DFT code, r²SCAN single point with electric field gradients on a coarser k-mesh as a check, 3 runs (28 atoms, 100 k-points, spin-polarised): 92 s to 2.2 min each on 16 vCPUs (Intel Xeon), summing to 5.3 min.", "Our DFT code, r²SCAN search for the lowest filling of the orbitals with electric field gradients on a coarser k-mesh as a check (28 atoms, 100 k-points, spin-polarised): 6.0 min on 16 vCPUs (Intel Xeon).", "Together these used 3.4 vCPU-hours."]}}